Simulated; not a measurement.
{"step": "CHCHCC(O)CH2CH2CC* → CCHCC(O)CH2CH2CC* + H*", "face": "Ir(100)", "about": "Part of a network of reactions for the thermal atomic layer deposition of Ir on itself. The slab was cut from the crystal at rev-vdW-DF2's lattice (a = 3.859 Å), and is 7.7 Å thick, with its lowest 60% of atoms held. In rev-vdW-DF2 its surface energy is 22% above that of the lowest face that was tried, (111). In rev-vdW-DF2's tests of this slab with Cl, CO and an adatom, a finer k-mesh than the energies' moved an energy of adsorption by up to 0.009 eV (0.5%), a wider cell (where the site was the same) by 0.02 eV (0.9%), and more held layers by 0.06 eV (3.3%), where the percentages are of those energies' mean size. This face is as it was cut. A real clean Ir(100) takes on a denser, nearly hexagonal top layer, which many adsorbates undo, and which wasn't calculated.", "method": "Plane-wave PAW DFT in our DFT code. rev-vdW-DF2 made the structures and vibrations, from starts that learned potentials proposed, and r²SCAN+rVV10, optB88-vdW and RPBE are single points on those structures. optB88-vdW is close kin to rev-vdW-DF2, so their agreement shows little, and RPBE has no dispersion, so it binds large fragments too weakly. A star marks what is adsorbed. Each fragment is alone in its cell on a clean face, where a film that grows is crowded and rough. Energies are electronic, with no zero-point energy unless they say so. The slab is Ir80, with its lowest 48 atoms held, in a cell of 1.19 nm² by 25 Å, with a dipole correction. Its k-mesh is 2×2 shifted for structures and 3×3 shifted for energies, which are extrapolated from a Gaussian smearing of 0.2 eV. Each energy had a search for lower electronic states. rev-vdW-DF2's also tested for a magnet, and the other methods have spin only where it found one. Wavenumbers are with the slab held still, so by the reduced mass the stretch of a bond to one of its atoms is too low, by up to about half where that atom is much the lighter. Reactants and products are each at their lowest found, and apart, from runs that aren't among those timed here. Atoms count as bonded within 1.22 times the sum of their covalent radii plus 0.1 Å, and hollows of different stacking aren't told apart.", "search": "The learned potential PET-MAD began 18 scans and 40 guesses with the bonds half made, and refined the lowest, which it also tried at 24 other places. Another learned potential climbed from 32 copies of the lowest tops. DFT tried 4 of the lowest paths, and a lower one may exist. Moves between sites and conformers are taken to be faster than the step. One calculator jumped between all these structures, which is the likely cause of any warning on its trajectory's energy.", "known_errors": ["Against 15 barriers of small molecules on Ru, Rh, Ir and NiAl, derived from measurements (three are those of functionals that match molecular beams, one of them RPBE), the mean absolute error was 0.41 eV (46% of the mean size) in rev-vdW-DF2, 0.50 (55%) in r²SCAN+rVV10, 0.35 (39%) in optB88-vdW and 0.16 (18%) in RPBE. On average rev-vdW-DF2 put the 7 from the gas 0.56 eV (77%) too low, the 5 splittings on the surface 0.29 eV (31%) too low and the 3 recombinations 0.28 eV (22%) too high. In rev-vdW-DF2, 29 differences between them of over 0.2 eV (0.87 on average) were 58% off, and 86% had the right sign. So rev-vdW-DF2 missed our pass mark (0.2 eV and 25%, with differences under 50% off and 85% right in sign). RPBE met it. Trends between faces are barely tested. No measured case had a halogen, a precursor or a large ligand, or was on Mo or a silicide.", "A random 162 steps were searched again on PET-MAD alone, about three times as hard and from another seed. In rev-vdW-DF2 its top was over 0.1 eV lower (about 14% of a typical barrier) in 24, and that much higher in 11. Only 10 of the lower ones were converged saddles that lead to the products, and those were at most 0.5 eV lower.", "As a test of the program alone, VASP made r²SCAN+rVV10 single points on the same structures for 1099 steps of smaller fragments without spin. Its barriers differed from our DFT code's by a mean 0.004 eV (0.6% of their mean size), and by at most 0.03."], "outcome": "The top is a saddle that was converged on DFT's forces, with a negative curvature along its mode. DFT relaxations from its two sides gave the structures before and after it. Those could stop at 0.05 eV/Å, so either may be a shelf and no true minimum.", "top_above_the_reactants_eV": {"rev-vdW-DF2": 1.18, "r²SCAN+rVV10": 1.36, "optB88-vdW": 1.25, "RPBE": 1.08, "range": "0.28 eV, 23% of their mean size (0.18 eV without RPBE)"}, "reaction_energy_eV": {"rev-vdW-DF2": 0.36, "r²SCAN+rVV10": 0.44, "optB88-vdW": 0.41, "RPBE": 0.27, "range": "0.17 eV, 46% of their mean size (0.08 eV without RPBE)", "signs": "agree"}, "rates": {"about": "By transition-state theory, at kT/h over the highest in free energy of the top and the two sides, with no tunnelling, diffusion or count of equivalent paths. Where two fragments meet, a constant is per site, and is to be multiplied by both coverages. The adsorbate's atoms vibrate harmonically on a rigid slab, with imaginary modes and those under 50 cm⁻¹ raised to that, which understates the entropy of what is loosely bound.", "°C": [200, 300, 400], "forward": {"rev-vdW-DF2_zero_point_change_to_the_top_eV": -0.18, "rev-vdW-DF2_prefactor_over_the_top_at_300_°C_per_s": "1.3e+13", "log10_rate_constant_per_s": {"rev-vdW-DF2": [2.3, 4.3, 5.7], "r²SCAN+rVV10": [0.5, 2.8, 4.4], "optB88-vdW": [1.6, 3.7, 5.2], "RPBE": [3.4, 5.2, 6.4], "range": [2.9, 2.4, 2.0], "range_without_RPBE": [1.8, 1.5, 1.3]}}, "backward": {"rev-vdW-DF2_zero_point_change_to_the_top_eV": -0.03, "rev-vdW-DF2_prefactor_over_the_top_at_300_°C_per_s": "1.1e+13", "log10_rate_constant_per_s": {"rev-vdW-DF2": [4.5, 6.0, 7.1], "r²SCAN+rVV10": [3.5, 5.2, 6.4], "optB88-vdW": [4.3, 5.9, 7.0], "RPBE": [4.6, 6.2, 7.2], "range": [1.1, 1.0, 0.8], "range_without_RPBE": [1.0, 0.8, 0.7]}}}, "in_rev-vdW-DF2": {"apart": {"CHCHCC(O)CH2CH2CC*": "C to 2 Ir (×4); C to 1 Ir; O to 2 Ir", "CCHCC(O)CH2CH2CC*": "C to 2 Ir (×4); C to 1 Ir (×2); O to 1 Ir", "H*": "H to 2 Ir"}, "along_the_path": {"before": {"eV_against_the_top_on_the_structures_mesh": -0.91, "parting_C14–H15_Å": 1.1, "bonded": "C to 2 Ir (×4); C to 1 Ir (×2); O to 1 Ir"}, "top": {"eV_against_the_top_on_the_structures_mesh": 0.0, "parting_C14–H15_Å": 1.43, "bonded": "C to 2 Ir (×4); C to 1 Ir (×2); O to 1 Ir; H to 1 Ir"}, "after": {"eV_against_the_top_on_the_structures_mesh": -0.79, "parting_C14–H15_Å": 3.01, "bonded": "C to 2 Ir (×4); C to 1 Ir (×2); O to 1 Ir; H to 2 Ir"}}, "at_the_top": {"bonds_to_the_slab_Å": {"C1–Ir(s)": [2.0, 2.01], "C2–Ir(s)": [2.07, 2.13], "C9–Ir(s)": [2.24], "O10–Ir(s)": [2.02], "C11–Ir(s)": [2.0, 2.22], "C12–Ir(s)": [2.2], "C14–Ir(s)": [1.94, 2.08], "H15–Ir(s)": [1.7]}, "own_bonds_Å": {"C1–C2": 1.42, "C2–C3": 1.5, "C3–C6": 1.53, "C6–C9": 1.54, "C9–O10": 1.36, "C9–C11": 1.51, "C11–C12": 1.44, "C12–C14": 1.48}, "bader_charge_e": -1.2, "bader_charges_e": {"C1": -0.32, "C2": -0.23, "C3": 0.08, "C6": 0.05, "C9": 0.52, "O10": -0.94, "C11": -0.23, "C12": -0.06, "C14": -0.29}, "work_function_eV": {"clean": 5.81, "with_it": 4.9}, "d_band_centre_of_the_bonded_atoms_when_clean_eV": -2.02, "largest_move_of_a_slab_atom_Å": 0.18, "wavenumbers_cm-1": "749i 145 169 193 230 255 302 321 340 366 382 397 416 470 511 517 553 560 592 636 670 799 808 842 901 934 983 1049 1070 1097 1144 1169 1191 1280 1285 1297 1313 1415 1419 1780 2927 2941 2976 2994 3030", "structure_Å": "C1 0.00 0.00 1.20; C2 -1.35 -0.09 1.60; C3 -2.09 0.10 2.90; H4 -1.57 -0.44 3.72; H5 -3.09 -0.34 2.79; C6 -2.18 1.60 3.20; H7 -2.88 1.78 4.04; H8 -1.20 1.98 3.50; C9 -2.60 2.43 1.98; O10 -2.01 3.67 2.01; C11 -4.05 2.47 1.54; C12 -5.18 3.21 2.01; H13 -5.17 3.88 2.88; C14 -6.46 2.90 1.35; H15 -7.08 1.70 1.84; Ir(s) 0.96 -1.36 0.09; Ir(s) 0.96 1.37 0.09; Ir(s) -1.81 -1.38 0.05; Ir(s) -1.81 1.41 0.15; Ir(s) -1.74 4.14 0.06; Ir(s) -4.50 4.11 0.12; Ir(s) -4.45 1.26 0.00; Ir(s) -7.27 4.14 0.10; Ir(s) -7.19 1.35 0.17"}}, "run_times": ["a search for a fragment's poses with the learned potential PET-MAD (95 atoms): 1,170 s on 16 vCPUs (Intel Xeon).", "a search for a step's saddles with the learned potential PET-MAD (95 atoms): 1,758 s on 16 vCPUs (Intel Xeon).", "rev-vdW-DF2 search for a saddle and its ends in our DFT code, with the learned potential PET-MAD choosing the steps, 2 runs (95 atoms): 1,635 to 1,827 s each on 16 vCPUs (Intel Xeon).", "rev-vdW-DF2 relaxation of a slab in our DFT code (80 atoms): 58 s on 16 vCPUs (Intel Xeon).", "rev-vdW-DF2 single point on a slab in our DFT code, with a search for lower electronic states, 3 runs (80 to 95 atoms): 29 to 641 s each on 16 vCPUs (AMD EPYC).", "r²SCAN+rVV10 single point on a slab in our DFT code, with a search for lower electronic states, 2 runs (80 to 95 atoms): 193 to 310 s each on 16 vCPUs (AMD EPYC).", "optB88-vdW single point on a slab in our DFT code, with a search for lower electronic states, 2 runs (80 to 95 atoms): 49 to 294 s each on 16 vCPUs (AMD EPYC, Intel Xeon).", "RPBE single point on a slab in our DFT code, with a search for lower electronic states, 2 runs (80 to 95 atoms): 56 to 121 s each on 16 vCPUs (AMD EPYC, Intel Xeon).", "searches for saddles and their ends with a learned potential, and not DFT (95 atoms): 16 s on one shared H100.", "rev-vdW-DF2 force constants of an adsorbate by finite differences in our DFT code, 3 runs (95 atoms): 1,340 to 2,703 s each on 16 vCPUs (Intel Xeon)."]}